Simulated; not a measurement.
{"formula": "KMgAsI6", "space_group": "P312", "property": "band gap", "method": {"name": "HSE06, without phonons or spin–orbit coupling, but for the values that name the coupling", "program": "dft", "known_error": "In our tests on 150 semiconductors to which it gave 1 to 4 eV, HSE06 missed the measured gap by 0.3 eV on average, and was up to about 1 eV too narrow in ionic ones."}, "notes": ["HSE06's band edges were sought on its k-mesh, at points where the ground state's bands lie at or near their edges, and where its own levels pointed to a narrower gap. So a place that symmetry doesn't fix is usually taken from those bands, and is only rough.", "The change that spin–orbit coupling makes to the gap is from HSE06 made self-consistent with it.", "In our tests on 16 gaps under 4 eV, HSE06 with the coupling was 0.2 eV narrower than measured on average, and it can be 1 eV narrower in an ionic crystal.", "Coordinates of k are in the reciprocal axes of the conventional cell."], "values": {"band_gap_eV": 3.13, "gap_type": "indirect, but nearly direct", "valence_top_at": "near k = (0.18, 0.18, 0.36)", "conduction_bottom_at": "near k = (0.31, 0.31, 0.21)", "least_direct_gap_eV": 3.16, "least_direct_gap_at": "near k = (0.25, 0.25, 0.27)", "band_gap_with_spin_orbit_eV": 2.84, "least_direct_gap_with_spin_orbit_eV": 2.87}, "structure": {"cell": {"a": 7.435, "c": 7.468}, "sites": [["K", "1a", 0, 0, 0], ["Mg", "1d", "1/3", "2/3", 0.5], ["As", "1f", "2/3", "1/3", 0.5], ["I", "6l", 0.3698, 0.003, 0.7236]], "relaxed_in": "r²SCAN+rVV10", "starting_structure": "a calculated one from the Alexandria database"}, "ground_state": {"method": "r²SCAN+rVV10", "program": "dft", "energy_above_hull_meV_per_atom": 41, "band_gap_eV": 2.63, "band_gap_with_spin_orbit_eV": 2.38, "magnetic_order": "none"}, "notes_on_the_results": {"notes": ["At their nearest, the two edges' k-points lie 0.26 Å⁻¹ apart."]}, "run_times": {"this_property": ["HSE06 single point with band energies, 2 runs (9 atoms): 19 s (12 k-points, bands at 4 k-points) and 69 s (3×3×3 k-mesh, bands at 6 k-points) on 16 vCPUs.", "HSE06+SOC single point with band energies (9 atoms, 12 k-points, bands at 4 k-points): 9.2 min on 16 vCPUs (Intel Xeon).", "Together these used 2.8 vCPU-hours."]}}